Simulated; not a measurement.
{"formula": "Nb4MoRh", "space_group": "P2/m", "property": "electric field gradients and quadrupole couplings", "method": {"name": "r²SCAN", "program": "dft", "known_error": "In our tests on 74 crystals, 83 quadrupole couplings of various elements lay typically 10% from the measured ones, and within 25% four times in five, though small ones can be far off."}, "caution": "Some of these results are doubtful; see the notes after them.", "values": {"sites": null}, "structure": {"cell": {"a": 7.217, "b": 3.244, "c": 9.072, "beta": 108.16}, "sites": [["Nb", "1a", 0, 0, 0], ["Nb", "1c", 0, 0, 0.5], ["Nb", "2n", 0.0044, 0.5, 0.2496], ["Nb", "2n", 0.3371, 0.5, 0.5814], ["Nb", "2n", 0.3372, 0.5, 0.0877], ["Mo", "2m", 0.3391, 0, 0.3311], ["Rh", "2m", 0.3338, 0, 0.8359]], "relaxed_in": "r²SCAN", "starting_structure": "a calculated one from the Alexandria database"}, "ground_state": {"method": "r²SCAN", "program": "dft", "energy_above_hull_meV_per_atom": 38, "magnetic_order": "none"}, "notes_on_the_results": {"notes": ["The gradients are for atoms at rest. Vzz is the tensor's principal value of largest size, in 10²¹ V/m², and η its asymmetry. C_Q is the size of eQVzz/h, for ⁹³Nb, which has spin 9/2 and Q = −320 mb (Stone, IAEA, INDC(NDS)-0833, 2021). A site's number counts its element's sites in the structure's order. None is given as a value, since a gradient at Nb didn't settle.", "At Nb1, Vzz = +7.66 at 49° to its shortest bond (to Nb) and η = 0.11, so ⁹³Nb has C_Q = 59.3 MHz and its highest NQR line at 9.87 MHz.", "At Nb2, Vzz = +8.38 at 55° to its shortest bond (to Nb) and η = 0.23, so ⁹³Nb has C_Q = 64.9 MHz and its highest NQR line at 10.8 MHz.", "At Nb3, Vzz = +1.83 along c and η = 0.48, so ⁹³Nb has C_Q = 14.1 MHz and its highest NQR line at 2.31 MHz. A coarser mesh of k-points changes it by 6%.", "The gradient at Nb4 didn't settle, since its Vzz of about +0.26 changes by 0.11 on a coarser mesh of k-points.", "At Nb5, Vzz = −0.95 along b and η = 0.90, so ⁹³Nb has C_Q = 7.36 MHz and its highest NQR line at 1.14 MHz. A coarser mesh of k-points changes it by 9%.", "By Löwdin's projections, Nb1's d orbitals hold 4.43 electrons, and dxy + dx²−y² − (dxz + dyz)/2 − dz² is 0.00, with z along the axis of Vzz; Nb2's d orbitals hold 4.45 electrons, and dxy + dx²−y² − (dxz + dyz)/2 − dz² is +0.01, with z along the axis of Vzz; Nb3's d orbitals hold 4.26 electrons, and dxy + dx²−y² − (dxz + dyz)/2 − dz² is −0.17, with z along the axis of Vzz. These counts move charge from anions to cations, so they compare only between sites with like neighbours, and to about 0.03 electron. A positive imbalance makes Vzz more positive, but uneven p orbitals, which aren't counted, often outweigh it.", "Vzz at other sites: Mo +4.25, Rh +6.03 (with η = 0.96, so of unsure sign).", "At another element's site that isn't called unsure, a coarser mesh of k-points may change the gradient by up to a quarter, or by 0.04 × 10²¹ V/m² where it is small."]}, "run_times": {"this_property": ["r²SCAN single point with electric field gradients, 2 runs (12 atoms): 15 s (440 k-points) and 28 s (960 k-points) on 16 vCPUs (AMD EPYC).", "r²SCAN single point (12 atoms, 440 k-points): 18 s on 16 vCPUs (AMD EPYC).", "Together these used 16 vCPU-minutes."]}}